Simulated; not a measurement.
{"formula": "BaMn(CO3)F2", "space_group": "P6_3/m", "property": "dielectric response", "method": {"name": "r²SCAN+U (U = 1.7 eV on Mn) finite displacements for the vibrations and the Born charges, by forces and Berry phases, and HSE06 perturbation theory for the electronic permittivity, at 0 K, in its magnetic order and averaged over that order's domains", "program": "dft", "known_error": "In our tests of this method on magnetic insulators in which HSE06 gave a value, most of them with a U, the electronic permittivity was typically 5% from the measured one (12 crystals, whose mean errors reached 10%), and the static one typically 7% (15, many measured at room temperature, whose mean errors reached 21%)."}, "notes": ["Perturbation theory here doesn't take r²SCAN with spin, so the electronic permittivity is HSE06's, on the same structure.", "The indices and the reflectance, at normal incidence, hold well below the gap and above the vibrations, and the polarisability is by Clausius and Mossotti's relation. A single permittivity is a mean over directions, and the single index and the reflectance follow from the mean electronic permittivity. The principal indices are listed lowest first, and the birefringence is their spread.", "Tensors have x along a and y in the plane of a and b, and a Born tensor is that of the atom at its site's listed position, with a row for each direction of the field.", "The listed frequencies are harmonic, at Γ and transverse, with each degenerate set given once. Stability away from Γ wasn't calculated.", "The remaining notes are on the crystal's structure and ground state.", "In our tests on oxides of divalent Mn or Ni, the gap in r²SCAN with a U was mostly too narrow, by up to 1.8 eV.", "r²SCAN+U can choose the wrong magnetic order, or give one to a crystal that really has none."], "values": {"static_permittivity": 12.3, "electronic_permittivity": 2.73, "ionic_permittivity": 9.61, "refractive_index": 1.65, "principal_refractive_indices": [1.585, 1.687, 1.687], "birefringence": 0.102, "reflectance_below_the_gap": 0.061, "electronic_polarisability_Å3_per_formula_unit": 9.02, "static_permittivity_tensor": [[14.6, 0, 0], [0, 14.6, 0], [0, 0, 7.79]], "electronic_permittivity_tensor": [[2.85, 0, 0], [0, 2.85, 0], [0, 0, 2.51]], "born_charges_e": [{"site": "Ba", "mean": 2.76, "tensor": [[2.78, -0.04, 0], [0.04, 2.78, 0], [0, 0, 2.72]]}, {"site": "Mn", "mean": 2.33, "tensor": [[2.35, 0.1, 0], [-0.1, 2.35, 0], [0, 0, 2.29]]}, {"site": "C", "mean": 2.26, "tensor": [[3.15, -0.14, 0], [0.14, 3.15, 0], [0, 0, 0.47]]}, {"site": "O", "mean": -1.61, "tensor": [[-1.86, -0.47, 0], [-0.56, -2.08, 0], [0, 0, -0.89]]}, {"site": "F", "mean": -1.25, "tensor": [[-1.18, -0.02, 0], [0.02, -1.18, 0], [0, 0, -1.4]]}], "infrared_active_frequencies_cm-1": [99, 124, 139, 202, 243, 387, 725, 843, 1461], "permittivity_that_each_adds": [4.65, 1.29, 1.85, 0.16, 1.12, 0.29, 0.02, 0.02, 0.21], "other_optical_frequencies_cm-1": [68, 91, 116, 119, 121, 174, 207, 211, 217, 218, 224, 239, 243, 363, 394, 424, 725, 853, 1099, 1100, 1464], "highest_polar_longitudinal_frequency_cm-1": 1543}, "structure": {"cell": {"a": 4.916, "c": 9.856}, "sites": [["Ba", "2b", 0, 0, 0], ["Mn", "2c", "1/3", "2/3", 0.25], ["C", "2d", "2/3", "1/3", 0.25], ["O", "6h", 0.373, 0.128, 0.25], ["F", "4f", "1/3", "2/3", 0.042]], "relaxed_in": "r²SCAN+U (U = 1.7 eV on Mn)", "starting_structure": "a measured one from the Crystallography Open Database"}, "ground_state": {"method": "r²SCAN+U", "program": "dft", "energy_above_hull_meV_per_atom": 7, "magnetic_order": "antiferromagnetic"}, "notes_on_the_results": {"notes": ["Of the 9.61 that the ions add to the mean permittivity, 4.65 comes from the vibration at 99 cm⁻¹ (kinetic energy 52% Ba, 20% F, 13% Mn and 12% O), 1.85 from that at 139 cm⁻¹ (66% F and 24% Mn) and 1.29 from that at 124 cm⁻¹ (52% Ba, 22% O and 11% Mn). The polar vibrations' mean frequency, weighted by what each adds and taken over inverse squares, is 119 cm⁻¹.", "The lowest optical vibration's kinetic energy is 97% Ba, and the highest one's 74% C and 26% O.", "The structure's symmetry forbids piezoelectricity.", "For comparison, the crystal was relaxed again and calculated wholly in PBEsol, with a U of 3.9 eV on Mn. Its volume there is 1.4% smaller. That gives a mean electronic permittivity of 3.02 and a static one of 16.2, with the lowest vibration at 63 cm⁻¹. That relaxation, and any run in PBEsol with phonons or Berry phases, count in this record's times, but not in its values."]}, "run_times": {"this_property": ["r²SCAN+U finite-difference Γ-point phonons with their ground state (32 atoms, 24 k-points, spin-polarised): 30 min on 16 vCPUs (AMD EPYC).", "r²SCAN+U single point with Berry-phase polarisation, 30 runs (32 atoms, 45 k-points, spin-polarised): 75 s to 3.1 min each on 16 vCPUs, summing to 65 min.", "HSE06 single point (32 atoms, 12 k-points, spin-polarised): 23 s on 16 vCPUs (AMD EPYC).", "HSE06 DFPT permittivity and Born charges with their ground state (32 atoms, 12 k-points, spin-polarised): 14 min on 32 vCPUs (AMD EPYC).", "PBEsol+U single point (32 atoms, 24 k-points, spin-polarised): 23 s on 4 vCPUs (AMD EPYC).", "PBEsol+U single point (32 atoms, 108 k-points, spin-polarised): 18 s on 16 vCPUs (AMD EPYC).", "PBEsol+U relaxation (32 atoms, 24 k-points, spin-polarised, 6 steps): 15 s on 16 vCPUs (AMD EPYC).", "PBEsol+U single point with band energies, 3 runs (32 atoms, 108 k-points, spin-polarised): from 26 s (bands at 27 k-points) to 45 s (bands at 75 k-points) on 16 vCPUs (AMD EPYC), summing to 98 s.", "PBEsol+U DFPT Γ-point phonons, permittivity and Born charges with their ground state (32 atoms, 24 k-points, spin-polarised): 20 min on 16 vCPUs (AMD EPYC).", "Together these used 39 vCPU-hours."]}}